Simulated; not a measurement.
{"formula": "BaMgAgAl", "space_group": "R3m", "property": "plasma frequency and Fermi velocity", "method": {"name": "r²SCAN", "program": "The DFT code and BoltzTraP2 26.3.1", "known_error": "In our tests on 28 metals, its plasma frequencies missed the measured ones by 13% in the median and were mostly too high, most of all in the magnets Fe and FeSn, at 1.7 and 2.6 times the measured."}, "notes": ["BoltzTraP2 interpolated the bands from 512 irreducible k-points. The sums over the Fermi surface are at 300 K, without spin–orbit coupling. The plasma frequency is Drude's, unscreened. All electrons are taken to have one mean free path λ, which isn't calculated. Correlations that make electrons heavier are left out."], "structure": {"cell": {"a": 4.764, "c": 18.041}, "sites": [["Ba", "3a", 0, 0, 0], ["Mg", "3a", 0, 0, 0.4944], ["Ag", "3a", 0, 0, 0.8161], ["Al", "3a", 0, 0, 0.1958]], "relaxed_in": "r²SCAN", "starting_structure": "a calculated one from the Alexandria database"}, "values": {"plasma_frequency_eV": 3.45, "rms_fermi_velocity_1e5_m_per_s": 4.83, "resistivity_times_mean_free_path_1e-16_ohm_m2": 23.7, "lowest_plasma_frequency_eV": 2.42, "highest_plasma_frequency_eV": 3.87, "resistivity_times_mean_free_path_along_best_axis_1e-16_ohm_m2": 20.5, "resistivity_times_mean_free_path_along_worst_axis_1e-16_ohm_m2": 34.6}, "ground_state": {"method": "r²SCAN", "program": "dft", "energy_above_hull_meV_per_atom": 71, "magnetic_order": "none"}, "notes_on_the_results": {"notes": ["The plasma frequency is 3.87 eV in the ab plane and 2.42 along c, with a root mean square of 3.45. On their own k-mesh, these sums have 0.58 states per eV and atom at the Fermi level.", "The resistivity times λ is 20.5 × 10⁻¹⁶ Ω m² in the ab plane and 34.6 along c, with a harmonic mean of 23.7."]}, "run_times": {"this_property": ["r²SCAN single point with band energies, 4 runs (4 atoms, 448 k-points): from 18 s (bands at 72 k-points) to 36 s (bands at 320 k-points) on 4 vCPUs (AMD EPYC), summing to 1.9 min.", "r²SCAN single point with band energies (4 atoms, 448 k-points, bands at 512 k-points): 9 s on 16 vCPUs (AMD EPYC).", "BoltzTraP2, band interpolation and Boltzmann transport, 3 runs (4 atoms): from 8 s (3 bands, 72 irreducible k-points) to 11 s (4 bands, 512 irreducible k-points) on 4 vCPUs (AMD EPYC), summing to 28 s.", "Together these used 12 vCPU-minutes."]}}